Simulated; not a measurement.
{"material": "amorphous SiO₂/largely crystalline HfO₂ with an oxide layer of 75% Al and 25% B", "family": "dipole layers between amorphous silica and largely crystalline hafnia", "design": {"dopant": "Al", "codopant": "B", "share": 25}, "added_cations_1e14_per_cm2": {"Al": 5.44, "B": 1.81}, "method": "Learned potentials made this structure. NEP89 quenched the two films, and PET-MAD relaxed them, and then, with every mass set to 25 u, melted the middle of the stack at 5000 K, held it at 3200 K for 4.5 ps, cooled it to 1400 K in 9 ps and then to 100 K, and relaxed it. r²SCAN at 500 eV (PAW, Γ point, dipole correction) then relaxed it for up to 12 steps, towards 0.12 eV/Å. Atoms tagged 0 stayed where the potentials put them, and those tagged 2 moved as one body. The undoped stacks' and crystalline oxides' values were calculated beforehand in the DFT code, with the same PAW files. A threshold shift is the vacuum step of a blank, which is the same stack with a layer of HfO₂, less this stack's.", "check_against_measurements": "This method missed its check: for six elements, differences between mean shifts were 0.32 V off, where 0.25 was allowed and predicting no change gives 0.44. That supports a large change's direction, and not its size. The other quantities are unchecked. Measured with Al alone, in other stacks: +40 mV for each 10¹⁴/cm² (Suarez-Segovia et al., IEEE Electron Device Letters), and +0.12 V for 0.56 nm of its oxide (Zheng et al., IEEE Transactions on Electron Devices, 2022). No measured shift was compared for B.", "limits": "There is no silicon channel, gate metal or fixed charge, and the layer was put at the interface by hand. The potentials have no explicit long-range electrostatics. PET-MAD's energies favour large dipoles more than r²SCAN's do, so it probably exaggerates differences between layers. The slab's free faces can set its gap. The melt's height is fixed by an assumed volume for each oxide, which the added thickness mostly repeats.", "note": "This is one small glass. Its step scatters from glass to glass by 0.6 to 1.2 V, depending on the layer, so only the mean of many is a prediction. A state's shares are as the DFT code divides it among the atoms, and another division would give other shares.", "zero_of_the_shifts": "The blank only adds HfO₂ to HfO₂, which should shift nothing, yet its vacuum step lies 0.26 ± 0.05 V from that of the stack with no layer, for an unknown cause. So the zero of these shifts is unsure by about that much, and those from the blank were mostly more negative than the measured ones.", "threshold_shift_of_all_cells_V": {"mean": 0.13, "standard_error": 0.077, "cells": 128, "mean_from_the_stack_with_no_layer": 0.394}, "r2SCAN": {"vacuum_step_hafnia_less_silica_eV": -1.28, "slab_gap_eV": 4.07, "highest_filled_state_shares": {"O": 0.95, "Si": 0.0, "Hf": 0.05, "Al": 0.0, "B": 0.0}, "lowest_empty_state_shares": {"O": 0.4, "Si": 0.0, "Hf": 0.57, "Al": 0.02, "B": 0.0}, "threshold_shift_V": -0.422, "largest_force_left_eV_per_angstrom": 0.075, "dopants": {"Al": {"effective_coordination_number": 4.07, "oxygen_bond_angstrom": 1.787, "share_of_its_oxygens_on_Si": 0.32, "share_of_its_oxygens_on_Hf": 0.73}, "B": {"effective_coordination_number": 2.97, "oxygen_bond_angstrom": 1.369, "share_of_its_oxygens_on_Si": 0.5, "share_of_its_oxygens_on_Hf": 0.5}}, "Si_O_Si_bridges": 42, "oxygens_on_one_Si": 12, "O_O_bonds": 0}, "structure_from_the_learned_potentials": {"cell_angstrom": [10.5, 10.5, 28.0], "elements": "O O O O O Si Si Si Si O Si Si O O O O O O O O Si Si O O Si Si O O O O Si O O Si Si O O Si O O Si Si Si Si O Si O O O O O O Si Si O O O Si O O O O O Si O O O O O Si O O Hf O Hf Hf Hf Hf O O O O O O O O O O O Hf O O O O O O O O O O O O O O Hf Hf Hf O O O O O Hf Hf Hf O O O O O Hf Hf Hf Hf Hf Hf O Hf O Hf Hf O O O O O Hf Hf O O Hf O O O Al O B B O O Al O O Al O O Al O O Al O Al O O", "tags": "01101001111001001110010101100011110000111111101110000111000000000011100122111121112121122122212112121221121221212121121212212222112211112122211211111111111111111111", "positions_angstrom": [[1.5, 6.109, 8.354], [9.878, 1.948, 11.562], [0.64, 10.312, 10.88], [9.453, 1.032, 5.027], [10.324, 6.517, 13.441], [4.208, 8.184, 6.032], [9.647, 2.476, 5.822], [9.001, 5.608, 13.19], [1.552, 9.012, 10.564], [2.955, 9.393, 9.743], [8.138, 4.943, 9.156], [3.072, 6.487, 8.22], [7.533, 4.379, 7.723], [9.526, 4.335, 12.364], [8.498, 3.562, 5.408], [2.8, 2.696, 7.346], [2.301, 1.69, 9.64], [0.879, 3.714, 10.561], [2.416, 5.708, 12.052], [9.347, 2.106, 7.385], [7.524, 4.675, 6.137], [9.858, 3.457, 11.072], [7.769, 8.031, 7.465], [3.497, 3.894, 10.575], [6.704, 9.218, 7.495], [0.137, 6.865, 8.683], [7.746, 6.299, 12.387], [3.265, 4.152, 5.262], [8.193, 6.123, 5.752], [9.105, 8.671, 5.225], [2.257, 2.868, 10.75], [1.321, 5.43, 16.882], [9.042, 0.484, 9.538], [8.011, 0.335, 13.59], [9.963, 10.041, 5.538], [0.976, 9.902, 5.019], [5.645, 8.907, 6.31], [2.952, 1.328, 8.21], [5.011, 10.103, 11.038], [2.381, 2.06, 12.192], [6.504, 6.42, 11.341], [3.629, 5.464, 11.049], [9.676, 0.455, 11.032], [2.376, 2.157, 13.783], [9.458, 5.903, 9.225], [2.338, 2.895, 5.789], [4.783, 8.987, 13.098], [3.622, 6.487, 9.76], [4.853, 5.583, 14.607], [3.351, 7.867, 7.385], [0.69, 3.065, 5.657], [9.98, 10.101, 7.16], [4.397, 5.188, 5.9], [4.51, 9.934, 9.48], [5.71, 9.073, 8.802], [2.56, 3.671, 14.25], [5.934, 4.643, 5.697], [2.359, 10.478, 5.634], [3.961, 5.355, 7.468], [3.424, 9.337, 5.212], [2.252, 0.192, 7.266], [2.692, 1.472, 5.039], [4.458, 0.77, 8.474], [8.807, 7.499, 6.358], [10.143, 7.243, 7.222], [4.354, 6.725, 5.285], [0.546, 8.083, 9.649], [8.668, 3.648, 9.979], [6.976, 5.791, 9.917], [9.003, 0.622, 7.942], [7.481, 0.161, 7.512], [1.815, 8.342, 11.983], [3.982, 5.048, 22.552], [5.132, 3.297, 22.977], [9.172, 8.46, 18.509], [7.976, 1.504, 18.89], [2.938, 5.219, 15.371], [8.326, 2.994, 15.648], [10.382, 3.307, 22.981], [1.538, 10.498, 19.332], [4.52, 4.67, 18.824], [4.657, 1.35, 17.25], [2.69, 3.305, 22.928], [6.396, 5.382, 17.225], [5.452, 5.048, 21.163], [1.528, 3.226, 19.26], [6.43, 0.665, 13.4], [5.451, 8.55, 21.161], [10.378, 10.306, 22.976], [4.614, 7.632, 14.79], [7.936, 10.304, 22.927], [7.978, 8.554, 20.969], [5.453, 1.552, 21.158], [5.114, 5.674, 11.739], [2.687, 10.302, 22.924], [9.433, 0.081, 18.651], [8.219, 4.976, 14.529], [2.731, 1.557, 20.969], [9.446, 2.817, 19.018], [2.729, 8.556, 20.964], [8.583, 1.75, 14.19], [5.129, 10.301, 22.974], [5.126, 6.799, 22.976], [6.736, 3.309, 19.16], [5.677, 9.982, 17.598], [1.317, 10.307, 21.451], [4.977, 6.602, 18.337], [7.98, 5.053, 20.972], [10.378, 6.803, 22.977], [6.651, 7.234, 15.138], [7.935, 6.807, 22.927], [0.577, 8.273, 18.191], [6.57, 3.301, 21.452], [0.492, 1.604, 18.562], [1.32, 3.307, 21.453], [8.984, 4.612, 17.02], [7.434, 8.981, 17.302], [7.982, 1.556, 20.97], [0.987, 1.652, 14.503], [7.939, 3.304, 22.928], [2.546, 4.766, 18.555], [3.98, 8.55, 22.55], [9.23, 8.554, 22.555], [7.937, 5.058, 18.789], [6.566, 6.8, 21.452], [9.233, 5.053, 22.556], [2.686, 6.806, 22.92], [3.985, 1.55, 22.552], [2.84, 6.737, 18.958], [5.458, 3.3, 17.4], [6.568, 10.302, 21.451], [0.201, 8.556, 21.165], [9.49, 6.377, 18.828], [6.554, 0.07, 19.29], [3.529, 3.924, 16.821], [6.764, 6.689, 19.331], [9.234, 1.556, 22.556], [2.432, 8.809, 18.617], [0.203, 1.559, 21.165], [2.731, 5.05, 20.967], [1.315, 6.804, 21.448], [1.776, 1.64, 16.766], [3.534, 1.086, 14.492], [0.201, 5.055, 21.163], [6.542, 5.402, 15.305], [2.61, 7.026, 14.381], [0.742, 1.772, 15.836], [5.328, 9.009, 11.796], [6.116, 8.006, 11.346], [10.085, 2.018, 16.486], [7.944, 8.324, 15.694], [9.269, 7.473, 16.52], [4.055, 6.89, 16.578], [3.259, 0.766, 16.34], [5.143, 9.605, 15.552], [8.686, 10.344, 12.163], [5.007, 0.033, 14.036], [8.243, 9.619, 14.624], [2.883, 9.708, 16.935], [1.515, 6.926, 12.924], [6.343, 3.589, 15.573], [10.129, 6.012, 17.118], [7.286, 1.852, 17.036], [4.654, 8.641, 18.557]]}, "structure_after_r2SCAN": {"cell_angstrom": [10.5, 10.5, 28.0], "elements": "O O O O O Si Si Si Si O Si Si O O O O O O O O Si Si O O Si Si O O O O Si O O Si Si O O Si O O Si Si Si Si O Si O O O O O O Si Si O O O Si O O O O O Si O O O O O Si O O Hf O Hf Hf Hf Hf O O O O O O O O O O O Hf O O O O O O O O O O O O O O Hf Hf Hf O O O O O Hf Hf Hf O O O O O Hf Hf Hf Hf Hf Hf O Hf O Hf Hf O O O O O Hf Hf O O Hf O O O Al O B B O O Al O O Al O O Al O O Al O Al O O", "tags": "01101001111001001110010101100011110000111111101110000111000000000011100122111121112121122122212112121221121221212121121212212222112211112122211211111111111111111111", "positions_angstrom": [[1.5, 6.109, 8.354], [9.968, 1.973, 11.501], [0.71, 10.318, 10.863], [9.453, 1.032, 5.027], [10.446, 6.59, 13.338], [4.208, 8.184, 6.032], [9.647, 2.476, 5.822], [9.124, 5.685, 13.088], [1.599, 9.014, 10.53], [2.977, 9.39, 9.687], [8.154, 4.95, 9.141], [3.072, 6.487, 8.22], [7.533, 4.379, 7.723], [9.639, 4.373, 12.32], [8.498, 3.562, 5.408], [2.8, 2.696, 7.346], [2.3, 1.694, 9.629], [0.929, 3.758, 10.493], [2.523, 5.7, 12.072], [9.347, 2.106, 7.385], [7.524, 4.675, 6.137], [9.916, 3.485, 11.024], [7.769, 8.031, 7.465], [3.547, 3.919, 10.494], [6.704, 9.218, 7.495], [0.144, 6.874, 8.681], [7.847, 6.334, 12.285], [3.265, 4.152, 5.262], [8.193, 6.123, 5.752], [9.105, 8.671, 5.225], [2.301, 2.906, 10.694], [1.575, 5.549, 16.776], [9.081, 0.478, 9.527], [8.154, 0.429, 13.533], [9.963, 10.041, 5.538], [0.976, 9.902, 5.019], [5.645, 8.907, 6.31], [2.952, 1.328, 8.21], [5.032, 10.12, 11.003], [2.479, 2.116, 12.132], [6.558, 6.438, 11.293], [3.699, 5.467, 11.018], [9.758, 0.475, 10.996], [2.544, 2.203, 13.718], [9.472, 5.912, 9.228], [2.338, 2.895, 5.789], [4.896, 9.061, 13.078], [3.639, 6.51, 9.751], [5.064, 5.704, 14.53], [3.351, 7.867, 7.385], [0.69, 3.065, 5.657], [9.98, 10.101, 7.16], [4.397, 5.188, 5.9], [4.522, 9.933, 9.456], [5.718, 9.063, 8.795], [2.755, 3.705, 14.202], [5.934, 4.643, 5.697], [2.359, 10.478, 5.634], [3.961, 5.355, 7.468], [3.424, 9.337, 5.212], [2.252, 0.192, 7.266], [2.692, 1.472, 5.039], [4.458, 0.77, 8.474], [8.807, 7.499, 6.358], [10.143, 7.243, 7.222], [4.354, 6.725, 5.285], [0.558, 8.084, 9.657], [8.686, 3.666, 9.976], [6.989, 5.82, 9.858], [9.003, 0.622, 7.942], [7.481, 0.161, 7.512], [1.949, 8.354, 11.93], [4.361, 5.205, 22.446], [5.511, 3.454, 22.871], [9.46, 8.604, 18.384], [8.282, 1.656, 18.784], [3.174, 5.279, 15.267], [8.546, 3.115, 15.545], [10.761, 3.464, 22.875], [1.879, 10.649, 19.225], [4.782, 4.798, 18.741], [4.897, 1.476, 17.18], [3.069, 3.462, 22.822], [6.653, 5.501, 17.147], [5.831, 5.205, 21.057], [1.846, 3.366, 19.165], [6.581, 0.755, 13.314], [5.83, 8.707, 21.054], [10.757, 10.463, 22.87], [4.792, 7.742, 14.784], [8.316, 10.461, 22.82], [8.358, 8.711, 20.863], [5.832, 1.708, 21.052], [5.189, 5.655, 11.69], [3.066, 10.459, 22.817], [9.734, 0.23, 18.571], [8.381, 5.085, 14.45], [3.11, 1.714, 20.862], [9.74, 2.983, 18.929], [3.108, 8.712, 20.858], [8.74, 1.849, 14.098], [5.508, 10.458, 22.867], [5.506, 6.956, 22.87], [7.045, 3.462, 19.074], [5.954, 10.126, 17.527], [1.696, 10.464, 21.344], [5.268, 6.72, 18.286], [8.359, 5.21, 20.865], [10.757, 6.96, 22.871], [6.848, 7.344, 15.088], [8.314, 6.964, 22.82], [0.853, 8.466, 18.051], [6.95, 3.458, 21.345], [0.789, 1.749, 18.506], [1.7, 3.464, 21.346], [9.253, 4.751, 16.898], [7.688, 9.103, 17.224], [8.361, 1.713, 20.864], [1.163, 1.689, 14.438], [8.318, 3.461, 22.822], [2.811, 4.923, 18.446], [4.359, 8.707, 22.443], [9.609, 8.71, 22.448], [8.257, 5.182, 18.678], [6.946, 6.957, 21.346], [9.612, 5.21, 22.449], [3.065, 6.962, 22.813], [4.364, 1.707, 22.446], [3.064, 6.879, 18.909], [5.711, 3.426, 17.333], [6.947, 10.459, 21.345], [0.58, 8.712, 21.058], [9.799, 6.525, 18.7], [6.866, 0.222, 19.193], [3.792, 4.04, 16.736], [7.088, 6.823, 19.224], [9.613, 1.713, 22.449], [2.714, 8.937, 18.502], [0.582, 1.716, 21.059], [3.11, 5.207, 20.86], [1.694, 6.961, 21.342], [1.999, 1.735, 16.684], [3.727, 1.168, 14.423], [0.58, 5.212, 21.056], [6.74, 5.515, 15.237], [2.787, 7.108, 14.344], [0.948, 1.862, 15.769], [5.379, 9.036, 11.758], [6.144, 8.015, 11.315], [10.3, 2.162, 16.405], [8.154, 8.425, 15.621], [9.526, 7.609, 16.398], [4.279, 6.962, 16.556], [3.499, 0.888, 16.275], [5.398, 9.717, 15.492], [8.781, 10.367, 12.122], [5.18, 0.111, 13.973], [8.416, 9.748, 14.588], [3.154, 9.806, 16.809], [1.662, 6.972, 12.906], [6.546, 3.708, 15.5], [10.393, 6.152, 16.985], [7.532, 2.001, 16.951], [4.94, 8.764, 18.464]]}, "run_times": ["melt and quench of 2 cells with the learned potential PET-MAD, 64 runs (164 atoms): 2,180 to 7,327 s each on 4 vCPUs (AMD EPYC, Intel Xeon).", "r²SCAN relaxation, 128 runs (164 atoms): 112 to 1,046 s each on 16 vCPUs (AMD EPYC, Intel Xeon).", "HSE06 single point, 4 runs (164 atoms): 366 to 703 s each on 16 vCPUs (AMD EPYC)."]}